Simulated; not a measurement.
{"formula": "MgAl2C2", "space_group": "P-3m1", "property": "point defect", "of": {"defect": "C on Al's site"}, "method": {"name": "HSE06 supercell at one k-point, with the atoms held where r²SCAN left them after a search in PBEsol, and corrected for its size", "program": "VASP 6.6.1, with our DFT code for the band gap and the permittivities, and pydefect 0.10.1 for the correction", "known_error": "This sort of defect wasn't checked systematically, but donors' levels deeper than 0.1 eV were 0.3 eV from measured ones on average, and anion vacancies' 0.5 eV."}, "notes": ["Charges from +1 to −3 were calculated, in a supercell of 90 atoms whose images lie 10.1 Å apart. There, at one mean-value k-point, away from Γ, VASP relaxed 19 defect structures with PBEsol, and then, with r²SCAN, the best at each charge that the defect held. A relaxation stops, often at its first step in the second functional, once it is predicted to gain under 4 meV more in the first or 8 meV in the second, and that gain is counted. One that runs out of steps may have up to 50 meV left. The size correction (after Kumagai and Oba) uses a static permittivity of 15 to 30 by axis.", "Only the nearest neighbours are listed, so longer bonds may be left out.", "The remaining notes are on the crystal's structure and ground state.", "The gap in r²SCAN is typically 20 to 30% too narrow, by our tests."], "caution": "Some of these results are doubtful; see the notes after them.", "structure": {"cell": {"a": 3.373, "c": 5.785}, "sites": [["Mg", "1a", 0, 0, 0], ["Al", "2d", "1/3", "2/3", 0.3506], ["C", "2d", "1/3", "2/3", 0.7296]], "relaxed_in": "r²SCAN", "starting_structure": "a measured one from the Crystallography Open Database"}, "values": {"host_band_gap_eV": 2.49, "stable_charges": null, "transition_levels": [{"charges": "+1/0", "above_valence_band_eV": 1.68, "below_conduction_band_eV": 0.82}, {"charges": "0/-2", "above_valence_band_eV": null, "below_conduction_band_eV": null}]}, "ground_state": {"method": "r²SCAN", "program": "our DFT code", "energy_above_hull_meV_per_atom": 0, "magnetic_order": "none"}, "notes_on_the_results": {"notes": ["VASP then ran HSE06 on five of the defect's structures and on the perfect cell, with the atoms held. Those are the states that were stable in r²SCAN or might become so, and the hybrid hasn't tested any other charge. The valence-band top is the perfect cell's highest level, moved by r²SCAN's step from its k-point to the true top, and the gap of 2.5 eV is HSE06's by our DFT code.", "The study in r²SCAN has these doubts. The closed shell at a charge of −1 came out unstable beside a stable open one, from whose structure it wasn't started. So a lower form or spin of it may have been missed, and its energy and levels aren't settled. The hybrid ran only on its structures, so a level beside a charge of −1 isn't settled here either.", "As the Fermi level rises through the gap, the defect's charge seems to go from +1 to 0, then −2. (+1/0) lies 1.68 eV above the valence-band top and 0.82 eV below the conduction-band bottom. (0/−2) isn't settled, and came out 2.08 eV above the valence-band top and 0.42 eV below the conduction-band bottom. It takes more than one electron at once (negative U), and there the charge −1 lies 0.16 eV higher.", "Counting from the valence-band top, the study from r²SCAN's energies, in the same gap, has (+1/0) at 1.68 eV; (0/−2) at 2.06 eV. Not all of that study's levels are settled.", "At a charge of +1, it has 3 C at 1.54 Å, where Al had 4 C at 2.00 to 2.19 Å (of which 1 C is now 2.98 Å away), and lies 0.4 Å off the site. At a charge of 0, with one unpaired electron and 65% of the atoms' spin on one C, it has 3 C at 1.59 Å, where Al had 4 C at 2.00 to 2.19 Å (of which 1 C is now 3.02 Å away), and lies 0.4 Å off the site. At a charge of −2, with one unpaired electron and 60% of the atoms' spin on one C, it has 2 C at 1.58 Å, where Al had 4 C at 2.00 to 2.19 Å (of which 2 C are now 2.84 to 3.27 Å away), and lies 1.1 Å off the site.", "HSE06 often makes so wide a gap too narrow, by a few tenths of an eV or, in the widest, by over 2 eV, so levels may lie further from one edge or both than is given, and one just inside the true gap may be missed."]}, "run_times": {"this_property": ["Our DFT code, r²SCAN single point (5 atoms, 196 k-points): 5 s on 4 vCPUs (AMD EPYC).", "Our DFT code, HSE06 single point with band energies (5 atoms, 196 k-points, bands at 3 k-points): 16 s on 16 vCPUs (AMD EPYC).", "Our DFT code, r²SCAN single point with band energies (5 atoms, 375 k-points, bands at 4 k-points): 3 s on 4 vCPUs (Intel Xeon 6975P-C).", "Our DFT code, r²SCAN DFPT Γ-point phonons, permittivity and Born charges with their ground state (5 atoms, 196 k-points, further k-points of its own for the field's response): 10 s on 4 vCPUs (AMD EPYC 9R45).", "pydefect, finite-size charge corrections, 26 runs: 2 to 3 s each on 4 vCPUs, summing to 67 s.", "Its runs, timed or not, include those on the perfect crystal, and the semilocal search for the defect's structures."]}}